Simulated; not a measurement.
{"material": "amorphous SiO₂/largely crystalline HfO₂ with an oxide layer of 75% V and 25% Sc", "family": "dipole layers between amorphous silica and largely crystalline hafnia", "design": {"dopant": "V", "codopant": "Sc", "share": 25}, "added_cations_1e14_per_cm2": {"Sc": 1.81, "V": 5.44}, "method": "Learned potentials made this structure. NEP89 quenched the two films, and PET-MAD relaxed them, and then, with every mass set to 25 u, melted the middle of the stack at 5000 K, held it at 3200 K for 4.5 ps, cooled it to 1400 K in 9 ps and then to 100 K, and relaxed it. r²SCAN at 500 eV (PAW, Γ point, dipole correction) then relaxed it for up to 12 steps, towards 0.12 eV/Å. Atoms tagged 0 stayed where the potentials put them, and those tagged 2 moved as one body. The undoped stacks' and crystalline oxides' values were calculated beforehand in the DFT code, with the same PAW files. A threshold shift is the vacuum step of a blank, which is the same stack with a layer of HfO₂, less this stack's.", "check_against_measurements": "This method missed its check: for six elements, differences between mean shifts were 0.32 V off, where 0.25 was allowed and predicting no change gives 0.44. That supports a large change's direction, and not its size. The other quantities are unchecked. Measured with Sc alone, in other stacks: −0.05 V for a whole film of its oxide, with fixed charge taken out (Adachi et al., ECS Transactions 11(4), 157, 2007). No measured shift was compared for V.", "limits": "There is no silicon channel, gate metal or fixed charge, and the layer was put at the interface by hand. The potentials have no explicit long-range electrostatics. PET-MAD's energies favour large dipoles more than r²SCAN's do, so it probably exaggerates differences between layers. The slab's free faces can set its gap. The melt's height is fixed by an assumed volume for each oxide, which the added thickness mostly repeats.", "note": "This is one small glass. Its step scatters from glass to glass by 0.6 to 1.2 V, depending on the layer, so only the mean of many is a prediction. A state's shares are as the DFT code divides it among the atoms, and another division would give other shares.", "zero_of_the_shifts": "The blank only adds HfO₂ to HfO₂, which should shift nothing, yet its vacuum step lies 0.26 ± 0.05 V from that of the stack with no layer, for an unknown cause. So the zero of these shifts is unsure by about that much, and those from the blank were mostly more negative than the measured ones. This layer's mean shift is negative from the blank and positive from the stack with no layer, so the calculation doesn't show which way it moves a threshold.", "threshold_shift_of_all_cells_V": {"mean": -0.127, "standard_error": 0.072, "cells": 121, "mean_from_the_stack_with_no_layer": 0.141}, "r2SCAN": {"vacuum_step_hafnia_less_silica_eV": -0.624, "slab_gap_eV": 1.353, "highest_filled_state_shares": {"Si": 0.0, "O": 0.95, "Hf": 0.05, "V": 0.01, "Sc": 0.0}, "lowest_empty_state_shares": {"Si": 0.02, "O": 0.25, "Hf": 0.0, "V": 0.73, "Sc": 0.0}, "threshold_shift_V": -0.624, "largest_force_left_eV_per_angstrom": 0.07, "dopants": {"Sc": {"effective_coordination_number": 4.28, "oxygen_bond_angstrom": 2.05, "share_of_its_oxygens_on_Si": 0.33, "share_of_its_oxygens_on_Hf": 0.44}, "V": {"effective_coordination_number": 4.02, "oxygen_bond_angstrom": 1.73, "share_of_its_oxygens_on_Si": 0.17, "share_of_its_oxygens_on_Hf": 0.67}}, "Si_O_Si_bridges": 44, "oxygens_on_one_Si": 8, "O_O_bonds": 0}, "structure_from_the_learned_potentials": {"cell_angstrom": [10.5, 10.5, 30.0], "elements": "Si O O O O O O Si O Si O O Si O Si Si O O O O O O O Si O Si Si Si O Si O O Si O Si O O O Si Si O O O O O O Si Si O O O O O O Si Si O O O O O Si Si O O O O Si O Si O Si Hf O O Hf O O Hf Hf Hf O O Hf O O Hf O O O O O O Hf Hf O O Hf O O O O O O O O Hf O O Hf O O Hf Hf O O Hf O O O O O O Hf O Hf O O O Hf O O O Hf Hf Hf Hf O O O O O Hf Hf O O V O V V V O O O O O O O V O O O O O O Sc O Sc O V", "tags": "11101010101011101001100101010110001111101001011000011100110100110100000121111222111222112121221211121112111222122122121122212111121221212121222211111111111111111111111111", "positions_angstrom": [[7.159, 4.051, 12.26], [2.832, 8.63, 12.197], [0.848, 5.691, 13.424], [4.388, 4.452, 6.279], [1.756, 6.655, 11.076], [7.135, 4.186, 6.212], [2.033, 1.939, 11.867], [8.097, 5.47, 6.588], [6.696, 2.521, 12.291], [2.338, 1.19, 6.024], [6.432, 1.287, 10.022], [5.652, 2.505, 7.657], [5.793, 7.69, 9.826], [7.104, 6.733, 9.931], [9.503, 2.821, 13.398], [0.326, 8.301, 8.649], [5.1, 8.314, 12.998], [5.387, 7.601, 8.257], [7.51, 8.94, 7.19], [1.5, 6.268, 16.231], [4.049, 3.653, 11.801], [2.685, 3.723, 7.992], [7.8, 0.941, 7.781], [0.777, 2.67, 11.138], [9.202, 10.196, 5.635], [6.162, 1.2, 11.607], [0.176, 9.542, 5.966], [0.711, 5.658, 11.845], [9.549, 5.746, 5.887], [3.537, 2.19, 11.362], [8.509, 4.092, 13.181], [5.148, 8.707, 5.995], [6.307, 1.23, 8.428], [0.181, 9.492, 7.58], [1.593, 8.257, 11.158], [5.956, 4.886, 12.991], [9.503, 8.173, 9.584], [4.478, 7.103, 10.605], [7.318, 5.248, 9.331], [5.132, 10.328, 6.251], [4.544, 0.368, 19.95], [1.743, 5.409, 6.051], [5.978, 4.854, 8.493], [1.032, 4.245, 11.201], [0.517, 6.892, 7.858], [3.505, 2.046, 9.743], [4.316, 4.62, 13.096], [0.481, 6.482, 6.284], [0.49, 7.967, 5.499], [2.345, 2.781, 5.566], [3.814, 0.568, 5.706], [6.161, 8.981, 10.718], [1.586, 8.754, 9.621], [9.909, 2.304, 11.878], [2.765, 4.144, 6.421], [6.256, 7.944, 6.926], [7.493, 4.362, 10.682], [0.739, 8.179, 17.888], [8.501, 5.274, 8.163], [4.563, 1.044, 11.902], [6.557, 0.323, 5.589], [7.849, 10.387, 6.519], [4.052, 7.441, 12.109], [0.176, 8.608, 11.835], [1.267, 0.123, 5.394], [0.872, 2.324, 9.566], [5.297, 0.058, 7.877], [2.272, 2.344, 8.737], [1.971, 1.234, 7.607], [5.749, 4.013, 7.103], [7.004, 6.656, 6.308], [9.453, 7.745, 11.145], [10.021, 2.194, 24.171], [9.166, 7.506, 16.248], [9.049, 2.377, 18.712], [9.615, 5.928, 20.721], [9.694, 9.365, 14.289], [3.623, 3.943, 24.597], [2.18, 7.442, 23.076], [4.771, 5.692, 24.164], [0.08, 0.746, 14.909], [10.206, 7.935, 20.643], [7.796, 7.267, 20.945], [10.019, 5.694, 24.179], [6.021, 5.692, 22.579], [6.063, 0.441, 24.545], [9.704, 2.054, 20.765], [9.639, 3.945, 20.989], [8.871, 7.445, 24.606], [2.047, 0.466, 21.01], [8.874, 0.45, 24.605], [0.348, 3.039, 14.326], [8.872, 3.942, 24.601], [4.77, 9.189, 24.169], [8.576, 9.151, 20.339], [0.77, 9.187, 22.594], [6.738, 4.586, 18.402], [2.985, 2.1, 20.167], [10.375, 10.275, 19.534], [0.814, 3.945, 24.544], [0.825, 5.776, 19.456], [1.607, 0.282, 13.802], [7.074, 3.925, 20.938], [3.298, 9.19, 22.782], [5.193, 5.875, 19.978], [8.262, 0.556, 20.978], [10.473, 6.356, 17.602], [8.55, 2.195, 22.782], [0.814, 0.444, 24.544], [7.436, 7.444, 23.072], [5.261, 1.086, 17.488], [3.622, 7.442, 24.596], [10.021, 9.193, 24.181], [2.903, 5.77, 20.079], [8.549, 9.196, 22.795], [3.295, 5.692, 22.78], [2.735, 7.804, 17.096], [0.777, 2.193, 22.588], [2.735, 1.148, 18.294], [0.001, 4.285, 17.156], [0.769, 5.697, 22.592], [3.301, 2.191, 22.787], [6.064, 3.949, 24.544], [0.982, 10.282, 17.756], [3.623, 0.44, 24.6], [1.359, 9.098, 20.499], [7.477, 8.723, 18.828], [4.594, 3.107, 19.553], [0.937, 2.51, 19.439], [7.437, 0.445, 23.077], [2.432, 7.461, 20.976], [8.548, 5.695, 22.791], [6.062, 7.438, 24.54], [6.851, 6.795, 18.8], [7.434, 3.945, 23.072], [3.088, 9.627, 14.311], [4.769, 2.192, 24.176], [7.137, 9.937, 16.16], [6.023, 2.198, 22.594], [6.565, 2.134, 15.363], [0.813, 7.444, 24.554], [6.024, 9.188, 22.587], [2.185, 3.942, 23.071], [2.186, 0.441, 23.073], [8.942, 1.491, 14.124], [9.744, 6.171, 11.334], [6.782, 8.887, 12.595], [2.572, 9.303, 18.819], [5.991, 0.787, 15.932], [5.902, 4.241, 19.773], [10.487, 2.814, 17.995], [6.951, 0.081, 12.516], [0.57, 1.667, 16.803], [8.81, 6.127, 18.833], [7.18, 8.488, 14.277], [4.729, 0.041, 14.885], [3.474, 4.122, 14.37], [2.034, 9.724, 16.097], [4.147, 0.015, 18.406], [3.692, 6.112, 12.881], [3.68, 7.9, 15.273], [6.302, 6.926, 16.951], [2.507, 3.941, 20.925], [9.734, 10.137, 16.586], [8.153, 8.059, 12.005], [1.608, 4.695, 14.867], [4.586, 9.002, 17.504], [5.664, 8.283, 15.816], [3.259, 6.346, 18.278], [8.748, 8.988, 15.595]]}, "structure_after_r2SCAN": {"cell_angstrom": [10.5, 10.5, 30.0], "elements": "Si O O O O O O Si O Si O O Si O Si Si O O O O O O O Si O Si Si Si O Si O O Si O Si O O O Si Si O O O O O O Si Si O O O O O O Si Si O O O O O Si Si O O O O Si O Si O Si Hf O O Hf O O Hf Hf Hf O O Hf O O Hf O O O O O O Hf Hf O O Hf O O O O O O O O Hf O O Hf O O Hf Hf O O Hf O O O O O O Hf O Hf O O O Hf O O O Hf Hf Hf Hf O O O O O Hf Hf O O V O V V V O O O O O O O V O O O O O O Sc O Sc O V", "tags": "11101010101011101001100101010110001111101001011000011100110100110100000121111222111222112121221211121112111222122122121122212111121221212121222211111111111111111111111111", "positions_angstrom": [[7.144, 3.976, 12.244], [2.883, 8.524, 12.16], [0.862, 5.746, 13.432], [4.388, 4.452, 6.279], [1.751, 6.586, 11.021], [7.135, 4.186, 6.212], [2.014, 1.831, 11.819], [8.097, 5.47, 6.588], [6.67, 2.45, 12.264], [2.338, 1.19, 6.024], [6.44, 1.214, 10.021], [5.652, 2.505, 7.657], [5.775, 7.616, 9.828], [7.11, 6.701, 9.936], [9.494, 2.747, 13.373], [0.326, 8.301, 8.649], [5.164, 8.033, 13.001], [5.387, 7.601, 8.257], [7.51, 8.94, 7.19], [1.406, 6.042, 16.265], [4.043, 3.536, 11.782], [2.685, 3.723, 7.992], [7.8, 0.941, 7.781], [0.765, 2.618, 11.141], [9.202, 10.196, 5.635], [6.138, 1.12, 11.603], [0.176, 9.542, 5.966], [0.712, 5.631, 11.858], [9.549, 5.746, 5.887], [3.519, 2.087, 11.334], [8.489, 4.014, 13.163], [5.148, 8.707, 5.995], [6.307, 1.23, 8.428], [0.181, 9.492, 7.58], [1.636, 8.189, 11.119], [5.931, 4.8, 12.966], [9.514, 8.178, 9.593], [4.479, 6.97, 10.576], [7.326, 5.219, 9.334], [5.132, 10.328, 6.251], [4.438, 0.188, 19.847], [1.743, 5.409, 6.051], [5.978, 4.854, 8.493], [1.039, 4.179, 11.317], [0.517, 6.892, 7.858], [3.504, 1.987, 9.715], [4.299, 4.498, 13.076], [0.481, 6.482, 6.284], [0.49, 7.967, 5.499], [2.345, 2.781, 5.566], [3.814, 0.568, 5.706], [6.104, 8.897, 10.756], [1.617, 8.72, 9.595], [9.883, 2.236, 11.843], [2.765, 4.144, 6.421], [6.256, 7.944, 6.926], [7.485, 4.312, 10.671], [0.588, 8.044, 17.766], [8.501, 5.274, 8.163], [4.541, 0.939, 11.861], [6.557, 0.323, 5.589], [7.849, 10.387, 6.519], [4.054, 7.289, 12.088], [0.238, 8.556, 11.827], [1.267, 0.123, 5.394], [0.867, 2.365, 9.551], [5.297, 0.058, 7.877], [2.272, 2.344, 8.737], [1.971, 1.234, 7.607], [5.749, 4.013, 7.103], [7.004, 6.656, 6.308], [9.492, 7.725, 11.148], [9.958, 2.097, 24.162], [9.038, 7.348, 16.186], [8.894, 2.198, 18.753], [9.487, 5.839, 20.707], [9.618, 9.236, 14.27], [3.56, 3.846, 24.588], [2.118, 7.344, 23.067], [4.709, 5.594, 24.155], [-0.016, 0.571, 14.883], [10.122, 7.826, 20.636], [7.704, 7.158, 20.94], [9.956, 5.596, 24.17], [5.958, 5.595, 22.57], [6.0, 0.344, 24.536], [9.581, 1.974, 20.775], [9.566, 3.858, 20.984], [8.808, 7.347, 24.597], [1.982, 0.367, 20.991], [8.812, 0.353, 24.596], [0.333, 3.01, 14.271], [8.809, 3.845, 24.592], [4.707, 9.092, 24.16], [8.472, 9.045, 20.327], [0.708, 9.089, 22.585], [6.625, 4.486, 18.377], [2.854, 1.993, 20.122], [10.275, 10.134, 19.53], [0.751, 3.848, 24.535], [0.716, 5.683, 19.417], [1.487, 0.176, 13.72], [7.002, 3.82, 20.907], [3.236, 9.093, 22.773], [5.081, 5.714, 19.969], [8.17, 0.444, 20.98], [10.319, 6.214, 17.572], [8.487, 2.097, 22.773], [0.752, 0.346, 24.535], [7.373, 7.346, 23.063], [5.066, 1.002, 17.383], [3.56, 7.344, 24.587], [9.959, 9.096, 24.172], [2.764, 5.673, 20.054], [8.486, 9.098, 22.786], [3.232, 5.595, 22.771], [2.579, 7.663, 17.052], [0.715, 2.095, 22.579], [2.574, 1.026, 18.257], [-0.284, 4.14, 17.177], [0.706, 5.599, 22.583], [3.239, 2.093, 22.778], [6.001, 3.851, 24.535], [0.798, 10.144, 17.743], [3.561, 0.342, 24.591], [1.274, 8.995, 20.514], [7.382, 8.598, 18.818], [4.52, 2.923, 19.54], [0.805, 2.409, 19.402], [7.374, 0.347, 23.068], [2.354, 7.365, 20.958], [8.485, 5.597, 22.782], [6.0, 7.341, 24.531], [6.713, 6.681, 18.77], [7.371, 3.848, 23.063], [2.93, 9.515, 14.313], [4.707, 2.094, 24.167], [6.984, 9.78, 16.143], [5.961, 2.101, 22.585], [6.467, 1.947, 15.263], [0.75, 7.347, 24.545], [5.961, 9.09, 22.578], [2.122, 3.844, 23.062], [2.123, 0.343, 23.064], [8.914, 1.425, 14.094], [9.748, 6.143, 11.327], [6.762, 8.799, 12.571], [2.402, 9.172, 18.766], [5.861, 0.634, 15.883], [5.805, 4.093, 19.751], [10.298, 2.67, 17.984], [6.896, 0.004, 12.536], [0.391, 1.529, 16.784], [8.682, 6.03, 18.82], [7.14, 8.381, 14.258], [4.638, -0.161, 14.81], [3.476, 4.003, 14.356], [1.875, 9.649, 16.048], [3.98, -0.104, 18.316], [3.626, 5.958, 12.815], [3.501, 7.759, 15.193], [6.174, 6.85, 16.926], [2.42, 3.833, 20.893], [9.561, 9.99, 16.572], [8.201, 8.093, 11.994], [1.596, 4.607, 14.802], [4.406, 8.892, 17.403], [5.517, 8.145, 15.72], [3.18, 6.284, 18.274], [8.621, 8.837, 15.555]]}, "run_times": ["melt and quench of 2 cells with the learned potential PET-MAD, 64 runs (170 atoms): 3,135 to 6,532 s each on 4 vCPUs (AMD EPYC).", "r²SCAN relaxation, 127 runs (170 atoms): 95 to 1,466 s each on 16 vCPUs (AMD EPYC, Intel Xeon).", "HSE06 single point, 4 runs (170 atoms): 606 to 835 s each on 16 vCPUs (AMD EPYC)."]}